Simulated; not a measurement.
{"guest": "Ir", "face": "θ-CuAl₂(001)", "about": "Ir in place of Al, from the face inwards. That bears on whether it gathers at the face of a growing film of CuAl2, or is buried in it. The face was cut from the crystal with a = 6.04, c = 4.87 Å, with Al outermost.", "method": "Plane-wave PAW DFT in VASP 6.6.1, with its usual datasets at 450 eV. rev-vdW-DF2 made the structures, from the proposals of the learned potential PET-MAD. RPBE, BEEF-vdW and r²SCAN+rVV10 are single points on those, with all lengths scaled to each one's own lattice. The face is an ideal one, in a small cell with no other defect, and energies are electronic unless they say otherwise. The slab is Al48Cu20, 11.9 Å thick with its lowest 24 atoms held, in a cell of 0.73 nm² by 25.7 Å. Its k-mesh is 3×3 for structures and 4×4 shifted for energies, which are extrapolated from a Gaussian smearing of 0.2 eV, and have a dipole correction. The slab's runs have no spin, and each state was tested for a magnet from one start in rev-vdW-DF2. Against rev-vdW-DF2's, lengths are +1.1% in RPBE, +0.4% in BEEF-vdW, -1.1% in r²SCAN+rVV10. The guest is counted from solid Ir, and the atom that it replaces from solid Al, which needn't be in equilibrium with this compound.", "search": "One Al atom was replaced in each of 3 of its planes. At each site, PET-MAD relaxed 32 starts up to 1.5 Å off the site, and DFT the lowest one or two that stayed within 2.4 Å of it and left the other atoms on theirs. Any structure in which whole planes of the film had slid was set aside, even if lower, since these values are for the unfaulted film. The guest may be lower between the atoms, on top of the face, or where a neighbour has filled the site, none of which is sought here, and nor is any barrier.", "known_errors": ["Our check against measurements, mostly quoted ones, had only lone atoms in pure metals, with no halogen and only two on a lattice site. It added the interstitials' zero-point energies. For the deepest H's energy against the enthalpy of solution in the bulk, in 14 cases (H), rev-vdW-DF2 was off by a mean 0.11 eV (24% of their mean size), and by 21% in the changes between them, which met our mark. The first figure is 42% in RPBE, 52% in BEEF-vdW and 23% in r²SCAN+rVV10. For the face's state against the deepest, beside the enthalpy of segregation, in 15 cases (C, S, Si and H), rev-vdW-DF2 was off by a mean 0.29 eV (23% of their mean size), and by 56% in the changes between them, which missed our mark. The first figure is 25% in RPBE, 25% in BEEF-vdW and 30% in r²SCAN+rVV10. Those on a lattice site were off by 0.70 eV (50%) and 0.75 eV (79%), against measurements that we had marked beforehand as weak.", "In random samples, the differences between a case's states and tops moved by a mean 0.01 eV (1% of their mean size) and at most 0.10 eV, in 174 cases, with two more k-points each way in rev-vdW-DF2. Lone atoms' formation energies then moved by a mean 0.01 eV (1% of their mean size) and at most 0.14 eV, in 171 cases. The Bader charges' grid wasn't tested.", "Our DFT code, a second code with its own datasets, differed on the energies between states and tops by a mean 0.02 eV (1% of their mean size) and at most 0.14 eV, in 122 cases, and in r²SCAN+rVV10 by a mean 0.02 eV (1% of their mean size) and at most 0.15 eV, in 122 cases. It didn't repeat the formation energies.", "On lattice sites, a larger slab moved those differences in rev-vdW-DF2 by a mean 0.11 eV (13% of their mean size) and at most 0.53 eV, in 18 cases, and the formation energies by a mean 0.09 eV (5% of their mean size) and at most 0.59 eV, in 20 cases.", "Between the atoms, a larger slab moved those differences in rev-vdW-DF2 by a mean 0.08 eV (4% of their mean size) and at most 0.37 eV, in 9 cases, and the formation energies by a mean 0.05 eV (4% of their mean size) and at most 0.20 eV, in 9 cases.", "With three times the starts, on the same potential, 1 of 119 states and 1 of 15 tops were new or over 0.05 eV lower."], "sites": [{"site_under_the_outermost_atoms_Å": 0.0, "the_guest_lies": "beside or over the vacancy, rather than in it", "formation_energy_eV": {"rev-vdW-DF2": -0.55, "RPBE": -0.69, "BEEF-vdW": -0.72, "r²SCAN+rVV10": -0.69, "range": "0.17 eV, 26% of their mean size", "signs": "agree"}, "energy_over_that_at_4.7_Å_eV": {"rev-vdW-DF2": 0.02, "RPBE": -0.09, "BEEF-vdW": -0.08, "r²SCAN+rVV10": 0.05, "range": "0.14 eV, of values near zero", "signs": "differ"}, "in_rev-vdW-DF2": {"move_off_the_site_Å": 0.9, "height_over_the_clean_face's_outermost_atoms_Å": -0.4, "nearest_neighbours_Å": {"Al": [2.44, 2.48, 2.49, 2.58, 2.58, 2.62], "Cu": [2.83, 2.83]}, "bader_charge_e": -3.03, "largest_move_of_a_film_atom_Å": 0.88, "it_and_its_neighbours_Å": "Ir 0.00 0.00 -0.40; Al 2.38 0.00 0.17; Al 0.55 -1.40 -2.38; Al 0.55 1.40 -2.38; Al 0.58 2.41 0.31; Al 0.58 -2.41 0.31; Al -2.08 0.00 -1.98; Cu -1.64 -2.26 -0.83; Cu -1.64 2.27 -0.83"}}, {"site_under_the_outermost_atoms_Å": 2.3, "the_guest_lies": "in the site", "formation_energy_eV": {"rev-vdW-DF2": -0.61, "RPBE": -0.65, "BEEF-vdW": -0.68, "r²SCAN+rVV10": -0.77, "range": "0.16 eV, 24% of their mean size", "signs": "agree"}, "energy_over_that_at_4.7_Å_eV": {"rev-vdW-DF2": -0.05, "RPBE": -0.05, "BEEF-vdW": -0.03, "r²SCAN+rVV10": -0.03, "range": "0.02 eV, of values near zero", "signs": "too near zero to tell"}, "in_rev-vdW-DF2": {"move_off_the_site_Å": 0.45, "height_over_the_clean_face's_outermost_atoms_Å": -2.56, "nearest_neighbours_Å": {"Al": [2.47, 2.67, 2.68, 2.69, 2.77, 3.0, 3.0], "Cu": [2.66, 2.68, 2.87, 2.9]}, "bader_charge_e": -2.34, "largest_move_of_a_film_atom_Å": 0.47, "it_and_its_neighbours_Å": "Ir 0.00 0.00 -2.56; Al 2.45 -0.02 -2.27; Cu -1.12 2.22 -3.50; Al -1.76 -0.01 -4.55; Cu -1.11 -2.25 -3.50; Al 0.99 1.34 -4.66; Al 1.00 -1.37 -4.64; Al -1.62 -0.02 -0.31; Cu -1.07 2.20 -1.05; Cu -1.05 -2.24 -1.05; Al 0.99 1.28 -0.04; Al 1.00 -1.30 -0.05"}}, {"site_under_the_outermost_atoms_Å": 4.7, "the_guest_lies": "in the site", "formation_energy_eV": {"rev-vdW-DF2": -0.57, "RPBE": -0.6, "BEEF-vdW": -0.64, "r²SCAN+rVV10": -0.74, "range": "0.17 eV, 27% of their mean size", "signs": "agree"}, "in_rev-vdW-DF2": {"move_off_the_site_Å": 0.36, "height_over_the_clean_face's_outermost_atoms_Å": -4.79, "nearest_neighbours_Å": {"Al": [2.46, 2.74, 2.82, 2.82, 2.85, 2.92, 2.92], "Cu": [2.72, 2.72, 2.76, 2.76]}, "bader_charge_e": -2.09, "largest_move_of_a_film_atom_Å": 0.29, "it_and_its_neighbours_Å": "Ir 0.00 0.00 -4.79; Al -2.46 0.00 -4.72; Cu 1.10 -2.22 -5.91; Cu 1.10 2.22 -5.91; Al 1.73 0.00 -6.92; Cu 1.08 -2.19 -3.51; Cu 1.08 2.20 -3.51; Al -1.00 1.34 -7.05; Al -1.00 -1.35 -7.05; Al 1.73 0.00 -2.52; Al -1.03 -1.31 -2.40; Al -1.03 1.32 -2.39"}}], "doubts": ["Some of these results are doubtful; see the notes after them."], "notes_on_the_results": {"doubts": ["The state at 0.0 Å may be a magnet, as its test with spin gave no usable energy."]}, "run_times": ["rev-vdW-DF2 single points on a crystal at several volumes in VASP, 3 runs (1 to 6 atoms): 359 to 532 s each on 16 vCPUs (AMD EPYC).", "RPBE single points on a crystal at several volumes in VASP, 3 runs (1 to 6 atoms): 19 to 125 s each on 16 vCPUs (AMD EPYC).", "BEEF-vdW single points on a crystal at several volumes in VASP, 3 runs (1 to 6 atoms): 226 to 625 s each on 16 vCPUs (AMD EPYC, Intel Xeon).", "r²SCAN+rVV10 single points on a crystal at several volumes in VASP, 3 runs (1 to 6 atoms): 80 to 693 s each on 16 vCPUs (AMD EPYC).", "a search with the learned potential PET-MAD, 4 runs (68 atoms): 65 to 107 s each on 16 vCPUs (AMD EPYC).", "rev-vdW-DF2 relaxation of a slab in VASP, with the learned potential PET-MAD choosing the steps, 6 runs (68 atoms): 460 to 997 s each on 16 vCPUs (AMD EPYC, Intel Xeon).", "rev-vdW-DF2 single point on a slab in VASP, with Bader's charges by critic2, 5 runs (68 atoms): 389 to 644 s each on 16 vCPUs (AMD EPYC, Intel Xeon).", "RPBE, BEEF-vdW and r²SCAN+rVV10 single points on a slab in VASP, 4 runs (68 atoms): 1,732 to 3,741 s each on 16 vCPUs (AMD EPYC, Intel Xeon).", "rev-vdW-DF2 test for spin in VASP, 4 runs (68 atoms): 1,503 to 10,461 s each on 16 vCPUs (AMD EPYC, Intel Xeon)."]}